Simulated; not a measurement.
{"formula": "InGa3P4", "space_group": "P-43m", "property": "point defect", "of": {"defect": "interstitial H"}, "method": {"name": "r²SCAN supercell at one k-point, searched from several starting structures in PBEsol, corrected for its size, and set against HSE06's band edges", "program": "VASP 6.6.1, with our DFT code for the band edges and the permittivity, and pydefect 0.10.1 for the correction", "known_error": "Hydrogen's levels were 0.07 eV from measured ones on average in eight semiconductors; formation energies were 0.5 eV off for Schottky and Frenkel pairs, nearly all in halides, and a like calculation of neutral oxygen vacancies was 0.8 eV off."}, "notes": ["Charges from +1 to −1 were calculated, in a supercell of 48 atoms whose images lie 9.6 Å apart. There, at one mean-value k-point, away from Γ, VASP relaxed ten defect structures with PBEsol, and then, with r²SCAN, the best at each charge that the defect held. A relaxation stops, often at its first step in the second functional, once it is predicted to gain under 4 meV more in the first or 8 meV in the second, and that gain is counted. One that runs out of steps may have up to 50 meV left. The size correction (after Kumagai and Oba) uses a static permittivity of 11.9.", "H₂ is taken as no richer than at 1000 K and 1 bar, and all else is at 0 K.", "Only its likeliest places were calculated, so a lower one may have been missed. Only the nearest neighbours are listed, so longer bonds may be left out.", "The remaining notes are on the crystal's structure and ground state.", "The gap in r²SCAN is typically 20 to 30% too narrow, by our tests."], "structure": {"cell": {"a": 5.566}, "sites": [["In", "1a", 0, 0, 0], ["Ga", "3c", 0, 0.5, 0.5], ["P", "4e", 0.2602, 0.2602, 0.2602]], "relaxed_in": "r²SCAN", "starting_structure": "an ordered model of a disordered alloy, made by putting other elements into a structure from the Materials Project or the Crystallography Open Database and relaxing it with the learned potential PET-OMat"}, "values": {"host_band_gap_eV": 2.04, "stable_charges": [1, -1], "transition_levels": [{"charges": "+1/-1", "above_valence_band_eV": 1.3, "below_conduction_band_eV": 0.74}], "formation_energy_with_fermi_level_at_valence_band_top_eV": {"+1": 1.05, "-1": 3.65}, "formation_energy_with_fermi_level_in_mid_gap_eV": 2.07, "growth_for_these_energies": {"favours_the_defect": "most", "chemical_potentials_from_elements_at_0_K_eV": {"H": -0.71}, "in_equilibrium_with": ["H₂ gas at 1000 K and 1 bar"]}}, "ground_state": {"method": "r²SCAN", "program": "our DFT code", "energy_above_hull_meV_per_atom": 25, "magnetic_order": "none"}, "repeats": [{"of": "the study of a defect", "report": ["With r²SCAN, our DFT code recomputed the charge states that are stable or nearly so, on VASP's structures, with its own PAW files and elemental energies. The conditions of growth, the permittivity and HSE06's shift of the band edges weren't recomputed. Our DFT code's orbitals weren't examined, so VASP's runs decide which states count, and which of them move with a band edge. VASP's values are in brackets. Counting from the valence-band top, it has (+1/−1) at 1.30 eV (1.30 eV). The defect's formation energy in mid-gap is 2.09 eV (2.07 eV), and its cost as H⁺ at the valence-band top is 1.07 eV (1.05 eV), and its emission peaks at 1.19 eV (1.20 eV). The band is 0.58 eV wide (0.59 eV) at 300 K, but that keeps the phonons' energy from VASP's forces. The light is that of the transition that was picked from VASP's levels, and its relaxation is 0.42 eV (0.43 eV).", "The light's figures are only for information in both codes.", "The repeat doesn't remove any doubt that the notes give."], "run_times": {"this_calculation": ["Our DFT code, r²SCAN single point, 5 runs (1 k-point): from 13 s (48 atoms) to 24 s (49 atoms, spin-polarised) on 4 vCPUs (AMD EPYC), summing to 86 s.", "pydefect, finite-size charge corrections, 3 runs: 2 to 3 s each on 4 vCPUs (Intel Xeon), summing to 7 s.", "Our DFT code, r²SCAN single point with band energies, 2 runs (8 atoms, 108 k-points): 7 s (bands at 16 k-points) and 8 s (bands at 26 k-points) on 4 vCPUs (AMD EPYC).", "Together these used 7.2 vCPU-minutes."]}}], "notes_on_the_results": {"notes": ["Aligned by the mean electrostatic potential, HSE06's valence-band top lies 0.25 eV below r²SCAN's, and its conduction-band bottom 0.20 eV above r²SCAN's, whose gap is 1.59 eV with the supercell's settings. Unless it is said below, a deep level stays put while those edges move, so its depth changes by that edge's shift.", "The level (+1/−1) takes more than one electron at once (negative U), and there the charge 0 lies 0.32 eV higher with its electron self-trapped (and its self-interaction taken out).", "At a charge of +1, it has 1 P at 1.40 Å. At a charge of −1, it has 2 Ga at 1.81 to 2.10 Å.", "The following capture's numbers are only for information, and aren't settled, since one of its two states is never stable. At a charge of 0 the defect can capture a hole from the valence-band top, which frees 1.62 eV. The atoms then move, by 2.5 amu^½ Å in mass-weighted distance, and give 0.43 eV to phonons, so the emission peaks at 1.20 eV. Of that relaxation, 0.04 eV is the correction for the cell's size, mostly for the ions' polarisation beyond it. The motion and its forces are only those within the cell. By the forces that set off that motion, the phonons' mean energy is 146 meV, and so the Huang–Rhys factor is 2.9. That makes the band 0.59 eV wide at half its height in the cold, and 0.59 eV at 300 K. The two states' parabolas cross 0.84 eV up, which is the classical barrier to capture without light. Any error in HSE06's gap passes into these energies. This capture is at the level (+1/0), 1.62 eV above the valence-band top and 0.42 eV below the conduction-band bottom. That isn't among the levels above, since the state at a charge of 0 misses being stable by 0.32 eV where it comes nearest. In that state the electron traps itself. 28% of its orbital is on one Ga, with 28% on one P nearby. The Ga's 3 bonds to P, of 2.30 to 2.34 Å, lengthen by 0.03 Å. The Ga moves 0.25 Å relative to those neighbours. Another bond of 1.40 Å, between one H and one P, lengthens by 0.19 Å. Farther out, one H at 1.96 Å moves most, by 0.35 Å inwards.", "With the Fermi level at the valence-band top, the formation energy is 2.67 eV at a charge of 0. By these runs that charge is never stable."]}, "run_times": {"this_property": ["Our DFT code, r²SCAN single point (8 atoms, 54 k-points): 6 s on 4 vCPUs (AMD EPYC).", "Our DFT code, HSE06 single point with band energies (8 atoms, 54 k-points, bands at 1 k-point): 13 s on 16 vCPUs (AMD EPYC).", "Our DFT code, r²SCAN single point with band energies (8 atoms, 108 k-points, bands at 4 k-points): 6 s on 4 vCPUs (AMD EPYC).", "Our DFT code, r²SCAN DFPT Γ-point phonons, permittivity and Born charges with their ground state (8 atoms, 5×5×5 k-mesh, 7×7×7 k-mesh for the density and further k-points of its own for the field's response): 20 s on 16 vCPUs (AMD EPYC).", "pydefect, finite-size charge corrections, 13 runs: 2 to 3 s each on 4 vCPUs, summing to 27 s.", "Its runs, timed or not, include those on the perfect crystal, and any on an element, but not those behind its hull of competing phases."]}}